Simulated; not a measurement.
{"formula": "Zn3MnS4", "space_group": "P3m1", "property": "electronic permittivity and Born charges", "method": {"name": "HSE06 perturbation theory, with the ions held, on the structure from r²SCAN, in its magnetic order and averaged over that order's domains", "program": "dft", "known_error": "In our tests of HSE06 on 15 magnetic insulators, beside four in which it gave no value or didn't finish, the electronic permittivity was typically 6% from the measured one, and no crystal's mean error was much over 10%, except in two compounds of Eu, whose values were 20 and 51% too high."}, "notes": ["The indices and the reflectance, at normal incidence, hold well below the gap and above the vibrations, and the polarisability is by Clausius and Mossotti's relation. A single permittivity is a mean over directions, and the single index and the reflectance follow from the mean electronic permittivity. The principal indices are listed lowest first, and the birefringence is their spread.", "Tensors have x along a and y in the plane of a and b, and a Born tensor is that of the atom at its site's listed position, with a row for each direction of the field. An element's sites are numbered in the structure's order.", "The structure's stability wasn't tested in HSE06.", "The remaining notes are on the crystal's structure and ground state.", "r²SCAN can choose the wrong magnetic order, or give one to a crystal that really has none."], "caution": "Some of these results are doubtful; see the notes after them.", "values": {"electronic_permittivity": 5.12, "refractive_index": 2.26, "principal_refractive_indices": [2.258, 2.258, 2.27], "birefringence": 0.012, "reflectance_below_the_gap": 0.15, "electronic_polarisability_Å3_per_formula_unit": 22.1, "electronic_permittivity_tensor": [[5.1, 0, 0], [0, 5.1, 0], [0, 0, 5.15]], "born_charges_e": [{"site": "Zn1", "mean": 2.01, "tensor": [[1.99, 0, 0], [0, 1.99, 0], [0, 0, 2.06]]}, {"site": "Zn2", "mean": 2.01, "tensor": [[1.98, 0, 0], [0, 1.98, 0], [0, 0, 2.06]]}, {"site": "Zn3", "mean": 1.99, "tensor": [[1.97, 0, 0], [0, 1.97, 0], [0, 0, 2.04]]}, {"site": "Mn", "mean": 1.86, "tensor": [[1.81, 0, 0], [0, 1.81, 0], [0, 0, 1.96]]}, {"site": "S1", "mean": -1.99, "tensor": [[-1.97, 0, 0], [0, -1.97, 0], [0, 0, -2.04]]}, {"site": "S2", "mean": -1.9, "tensor": [[-1.85, 0, 0], [0, -1.85, 0], [0, 0, -2.01]]}, {"site": "S3", "mean": -1.99, "tensor": [[-1.97, 0, 0], [0, -1.97, 0], [0, 0, -2.03]]}, {"site": "S4", "mean": -1.99, "tensor": [[-1.96, 0, 0], [0, -1.96, 0], [0, 0, -2.03]]}]}, "structure": {"cell": {"a": 3.825, "c": 12.655}, "sites": [["Zn", "1a", 0, 0, 0], ["Zn", "1a", 0, 0, 0.4919], ["Zn", "1b", "1/3", "2/3", 0.2459], ["Mn", "1b", "1/3", "2/3", 0.745], ["S", "1a", 0, 0, 0.307], ["S", "1a", 0, 0, 0.8152], ["S", "1b", "1/3", "2/3", 0.0609], ["S", "1b", "1/3", "2/3", 0.5542]], "relaxed_in": "r²SCAN", "starting_structure": "a calculated one from the Materials Project"}, "ground_state": {"method": "r²SCAN", "program": "dft", "energy_above_hull_meV_per_atom": 10, "magnetic_order": "antiferromagnetic"}, "notes_on_the_results": {"notes": ["Those differ slightly, which adds to the error of any difference between the runs, and can by itself fail a check.", "The field's k-mesh was a little too coarse. So HSE06's response is corrected by half of the change that PBEsol+U shows from that mesh to a converged one, since HSE06's electronic permittivity changed by about that share in our tests. Uncorrected, the mean electronic permittivity is 5.05.", "The remaining notes are on the crystal's structure and ground state.", "A non-collinear magnetic order, of which none was calculated, is likely to be lower.", "In its magnetic order, a distortion shifts atoms by up to 0.03 Å, which is averaged out in the structure that is given.", "Without a U, the gap in r²SCAN of a compound with moments on an open d shell can be several times too narrow."]}, "run_times": {"this_property": ["HSE06 single point (32 atoms, 9 k-points, spin-polarised): 39 s on 16 vCPUs (AMD EPYC).", "HSE06 DFPT permittivity and Born charges with their ground state (32 atoms, 9 k-points, spin-polarised): 55 min on 32 vCPUs (AMD EPYC).", "PBEsol+U single point, 2 runs (32 atoms, spin-polarised): 34 s (18 k-points) and 2.0 min (64 k-points) on 4 vCPUs (Intel Xeon).", "PBEsol+U single point with band energies (32 atoms, 64 k-points, bands at 44 k-points, spin-polarised): 5 s on one H100 GPU.", "PBEsol+U single point with band energies (32 atoms, 64 k-points, bands at 5 k-points, spin-polarised): 81 s on 4 vCPUs (Intel Xeon 6975P-C).", "PBEsol+U DFPT permittivity and Born charges with their ground state (32 atoms, 9 k-points, spin-polarised): 41 s on one H100 GPU.", "PBEsol+U DFPT permittivity and Born charges with their ground state (32 atoms, 25 k-points, further k-points of its own for the field's response, spin-polarised): 3.3 min on 16 vCPUs (AMD EPYC).", "Together these used 31 vCPU-hours and 46 s of an H100."]}}